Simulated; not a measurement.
{"formula": "Rh2ZnSn2", "space_group": "P4/mbm", "property": "Mössbauer parameters", "of": {"nucleus": "119Sn"}, "method": {"name": "r²SCAN", "program": "dft", "known_error": "In our tests its isomer shifts missed 27 measured ones by 0.12 mm/s on average, and its splittings were typically a quarter off, and too large for tin(II)."}, "notes": ["The parameters are for atoms at rest. Velocities are for the γ ray of 23.87 keV. The splitting has the sign of eQVzz, for the excited level's tabulated quadrupole moment Q of −132 mb (Stone, IAEA, INDC(NDS)-0833, 2021).", "The isomer shift is against CaSnO₃ or SnO₂, from the density at the nucleus by a straight line that is fitted to the measured shifts of 27 sites. How well it ranks similar crystals hasn't been tested.", "Spin–orbit coupling is left out, which can move the gradients at and beside Sn. In our tests it moved some heavy elements' by next to nothing, and Bi's in Bi₂Se₃ by over half."], "values": {"sites": {"Sn": {"isomer_shift_mm_per_s": 1.55, "quadrupole_splitting_mm_per_s": -0.97, "Vzz_1e21_V_per_m2": 11.5, "asymmetry": 0.26, "Vzz_axis": "at right angles to c"}}}, "structure": {"cell": {"a": 6.982, "c": 3.574}, "sites": [["Rh", "4g", 0.1494, 0.6494, 0], ["Zn", "2a", 0, 0, 0], ["Sn", "4h", 0.3472, 0.8472, 0.5]], "relaxed_in": "r²SCAN", "starting_structure": "a calculated one from the Alexandria database"}, "ground_state": {"method": "r²SCAN", "program": "dft", "energy_above_hull_meV_per_atom": 112, "magnetic_order": "none"}, "notes_on_the_results": {"notes": ["By Löwdin's projections, Sn's valence shell holds 1.36 s and 2.83 p electrons, of which the p orbital along the axis of Vzz holds 0.95 electrons, and the two across it 0.94 each on average. These counts move charge from anions to cations, so they compare only between sites with like neighbours, and to about 0.03 electron. In our tests an imbalance of under 0.2 electron followed the gradient poorly. In a few test crystals an s electron was worth about +3.6 mm/s of shift, and a p electron −0.4."]}, "run_times": {"this_property": ["r²SCAN single point with electric field gradients (10 atoms, 2,268 k-points): 27 s on 16 vCPUs (Intel Xeon).", "r²SCAN single point with electric field gradients (10 atoms, 1,078 k-points): 46 s on 4 vCPUs (Intel Xeon).", "r²SCAN single point (10 atoms, 504 k-points): 28 s on 4 vCPUs (Intel Xeon).", "Together these used 12 vCPU-minutes."]}}